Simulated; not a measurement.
{"formula": "CoRh3As4", "space_group": "Pm", "property": "plasma frequency and Fermi velocity", "method": {"name": "r²SCAN", "program": "The DFT code and BoltzTraP2 26.3.1", "known_error": "In our tests on 28 metals, its plasma frequencies missed the measured ones by 13% in the median and were mostly too high, most of all in the magnets Fe and FeSn, at 1.7 and 2.6 times the measured."}, "notes": ["BoltzTraP2 interpolated the bands from 1197 irreducible k-points. The sums over the Fermi surface are at 300 K, without spin–orbit coupling. The plasma frequency is Drude's, unscreened. All electrons are taken to have one mean free path λ, which isn't calculated. Correlations that make electrons heavier are left out.", "These are the figures of the magnetic order that is given, and can change much with that order.", "The remaining notes are on the crystal's structure and ground state.", "r²SCAN puts the magnetic metals Cr, Fe and Co too low in energy beside many of their compounds, so one that has been made can seem unstable, most of all where that element is among its competing phases.", "r²SCAN can give a metal moments that are too large, or that the real one lacks, and can choose the wrong order."], "structure": {"cell": {"a": 5.527, "b": 3.605, "c": 6.08, "beta": 89.93}, "sites": [["Co", "1a", 0, 0, 0], ["Rh", "1a", 0.5002, 0, 0.0898], ["Rh", "1b", 0.001, 0.5, 0.5998], ["Rh", "1b", 0.4989, 0.5, 0.4911], ["As", "1a", 0.2972, 0, 0.7152], ["As", "1a", 0.8098, 0, 0.3744], ["As", "1b", 0.1892, 0.5, 0.2006], ["As", "1b", 0.7094, 0.5, 0.8862]], "relaxed_in": "r²SCAN", "starting_structure": "a calculated one from the Open Quantum Materials Database"}, "values": {"plasma_frequency_eV": 3.08, "rms_fermi_velocity_1e5_m_per_s": 4.38, "resistivity_times_mean_free_path_1e-16_ohm_m2": 24.2, "lowest_plasma_frequency_eV": 2.14, "highest_plasma_frequency_eV": 4.02, "resistivity_times_mean_free_path_along_best_axis_1e-16_ohm_m2": 14.2, "resistivity_times_mean_free_path_along_worst_axis_1e-16_ohm_m2": 50.2, "spin_polarisation_of_current_percent": 18}, "ground_state": {"method": "r²SCAN", "program": "dft", "energy_above_hull_meV_per_atom": 57, "magnetic_order": "ferromagnetic"}, "notes_on_the_results": {"notes": ["The plasma frequency is 4.02 eV along b, 2.78 along c and 2.14 along a, with a root mean square of 3.08.", "The resistivity times λ is 14.2 × 10⁻¹⁶ Ω m² along b, 29.9 at 4° from c and 50.2 at 4° from the normal to the bc plane, with a harmonic mean of 24.2.", "The mean plasma frequency is 2.36 eV for the majority spin and 1.97 eV for the minority spin, which add in squares. In these sums the two spins have 0.19 and 0.10 states per eV and atom, with root-mean-square velocities of 4.13 and 4.81 × 10⁵ m/s. With one relaxation time, the current's spin polarisation is 18%, in favour of the majority spin."]}, "run_times": {"this_property": ["r²SCAN single point with band energies, 6 runs (8 atoms, 768 k-points, spin-polarised): from 42 s (bands at 171 k-points) to 72 s (bands at 320 k-points) on 16 vCPUs (AMD EPYC), summing to 5.7 min.", "BoltzTraP2, band interpolation and Boltzmann transport, 3 runs (8 atoms): from 4 s (9 bands, 171 irreducible k-points) to 11 s (10 bands, 1,197 irreducible k-points) on 4 vCPUs (AMD EPYC), summing to 20 s.", "Together these used 92 vCPU-minutes."]}}